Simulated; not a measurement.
{"formula": "CrCoAs2", "space_group": "P-3m1", "property": "orbital make-up of the electronic states", "method": {"name": "r²SCAN, with Löwdin's projections of the states", "program": "our DFT code", "known_error": "In our tests on 61 crystals, our DFT code and VASP agreed within 0.05 eV on a centre and 1 point on a share nine times in ten, but another choice of orbitals often changes a share by 10 to 60% of itself, and typically moves a centre by 0.1 eV, or by 0.3 for an early metal's d and 0.7 for a metal's p."}, "notes": ["Our DFT code projects the states on free atoms' orbitals, made orthogonal by Löwdin's method, and our own script averages over energy, so counts and shares are approximate.", "A shell's centre is the mean energy of the middle 80% of its filled states, over all its element's atoms, and its marks are the means around their 10% and 90% points. Its count includes its share of the bonds, so a formally empty shell has one too.", "Energies are from the Fermi level, and states are counted down to −12 eV, or −17 for Cr 3d, As 4s and As 4p. A shell may have gaps between its marks, so its centre is a mean and needn't be a level. Weight in a distant band can pull a mark far out, and the centre too.", "Densities of states are of both spins, and are converged to about 5%, except beside narrow peaks and in dips. Those at the Fermi level are averaged over about 0.1 eV, so beside a steep edge they take in its tail.", "The rest of the states lies in shells that aren't named, such as most elements' outer s, or in no orbital, as between the atoms. Most metals' empty p shells aren't projected on, so their neighbours' counts and shares take in part of that weight.", "The remaining notes are on the crystal's structure and ground state.", "r²SCAN puts the magnetic metals Cr, Fe and Co too low in energy beside many of their compounds, so one that has been made can seem unstable, most of all where that element is among its competing phases.", "r²SCAN can give a metal moments that are too large, or that the real one lacks, and can choose the wrong order."], "structure": {"cell": {"a": 3.652, "c": 5.22}, "sites": [["Cr", "1a", 0, 0, 0], ["Co", "1b", 0, 0, 0.5], ["As", "2d", "1/3", "2/3", 0.2765]], "relaxed_in": "r²SCAN", "starting_structure": "a calculated one from the Open Quantum Materials Database"}, "values": {"filled_shells": {"Cr 3d": {"electrons_per_atom": 5.0, "centre_eV": -2.28, "lower_mark_eV": -5.2, "upper_mark_eV": -0.8}, "Co 3d": {"electrons_per_atom": 7.9, "centre_eV": -2.09, "lower_mark_eV": -4.2, "upper_mark_eV": -0.8}, "As 4s": {"electrons_per_atom": 1.6, "centre_eV": -11.64, "lower_mark_eV": -13.1, "upper_mark_eV": -8.0}, "As 4p": {"electrons_per_atom": 3.7, "centre_eV": -3.93, "lower_mark_eV": -6.3, "upper_mark_eV": -1.5}}, "states_at_the_fermi_level_per_eV_per_atom": 0.39, "mean_states_per_eV_per_atom_in_ranges_from_the_fermi_level": {"−1.5 to 0 eV": 0.9, "−0.3 to 0 eV": 0.4, "0 to 0.3 eV": 0.37, "0 to 1.5 eV": 0.55}, "shares_at_the_fermi_level_percent": {"Co 3d": 33, "As 4p": 32, "Cr 3d": 28, "As 4s": 4, "the rest": 4}, "states_at_the_fermi_level_per_eV_per_atom_of_its_element": {"Cr 3d": 0.43, "Co 3d": 0.51, "As 4s": 0.031, "As 4p": 0.25}}, "ground_state": {"method": "r²SCAN", "program": "our DFT code", "energy_above_hull_meV_per_atom": 14, "magnetic_order": "ferromagnetic"}, "notes_on_the_results": {"notes": ["Within 1.5 eV of the Fermi level the density of states, per eV and atom and averaged over about 0.1 eV, is highest (1.86) at −1.25 eV. It stays above half of that from −2.08 to −0.88 eV, which reaches beyond those 1.5 eV. Within 1.5 eV of the Fermi level it is lowest (0.31) at +0.40 eV.", "The remaining notes are on the crystal's structure and ground state.", "The crystal's relaxation began in space group P2_1/m with 8 atoms in the primitive cell, and ended within 0.03 Å of the higher symmetry of space group P-3m1."]}, "run_times": {"this_property": ["Our DFT code, r²SCAN single point with density of states (8 atoms, 420 k-points, 2,574-point k-mesh for the density of states, spin-polarised): 1.9 min on 16 vCPUs (Intel Xeon)."]}}